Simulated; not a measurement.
{"formula": "K2MoBr6", "space_group": "I4/m", "property": "electric field gradients and quadrupole couplings", "method": {"name": "r²SCAN+U+rVV10 (U = 2.7 eV on Mo)", "program": "dft", "known_error": "In our tests on 74 crystals, none a known magnet or with a U, 83 quadrupole couplings lay typically 10% from the measured ones, but small ones can be far off, and in four salts with nearly degenerate d orbitals Fe's Mössbauer splittings were mostly 1.6 to 3 times too large."}, "notes": ["The gradients are for atoms at rest. Vzz is the tensor's principal value of largest size. A coupling is the size of eQVzz/h, for the isotope's tabulated quadrupole moment Q (Stone, IAEA, INDC(NDS)-0833, 2021). A site's number counts its element's sites in the structure's order.", "The gradients are those of the magnetic state, whose order, uneven filling of the orbitals or slight distortion can give a site a gradient or an asymmetry that the structure's symmetry forbids. Where it makes a site's atoms differ, the largest is given. An NQR line leaves out the hyperfine field of that order, which would split it.", "The remaining notes are on the crystal's structure and ground state.", "r²SCAN+U+rVV10 can choose the wrong magnetic order, or give one to a crystal that really has none."], "caution": "The crystal's structure or ground state is in some doubt; see the notes after the results.", "structure": {"cell": {"a": 6.988, "c": 11.233}, "sites": [["K", "4d", 0, 0.5, 0.25], ["Mo", "2a", 0, 0, 0], ["Br", "4e", 0, 0, 0.2322], ["Br", "8h", 0.1918, 0.3079, 0]], "relaxed_in": "r²SCAN+U+rVV10 (U = 2.7 eV on Mo)", "starting_structure": "a calculated one, made by putting other elements into a structure from the Materials Project or the Crystallography Open Database and relaxing it with the learned potential PET-OMat"}, "values": {"sites": {"K": {"Vzz_1e21_V_per_m2": -0.37, "asymmetry": 0.01, "isotope": "39K", "quadrupole_coupling_size_MHz": 0.542, "highest_NQR_line_MHz": 0.271}, "Mo": {"Vzz_1e21_V_per_m2": -11.0, "asymmetry": 0.0, "isotope": "95Mo", "quadrupole_coupling_size_MHz": 5.84, "highest_NQR_line_MHz": 1.75}, "Br1": {"Vzz_1e21_V_per_m2": 24.9, "asymmetry": 0.0, "Vzz_axis": "along c (towards a neighbouring Mo)", "isotope": "79Br", "quadrupole_coupling_size_MHz": 186, "highest_NQR_line_MHz": 93.0}, "Br2": {"Vzz_1e21_V_per_m2": 23.7, "asymmetry": 0.43, "Vzz_axis": "at right angles to c (towards a neighbouring Mo)", "isotope": "79Br", "quadrupole_coupling_size_MHz": 177, "highest_NQR_line_MHz": 91.3}}}, "ground_state": {"method": "r²SCAN+U+rVV10", "program": "dft", "energy_above_hull_meV_per_atom": 0, "magnetic_order": "antiferromagnetic"}, "notes_on_the_results": {"notes": ["By Löwdin's projections, Br1's p orbital along the axis of Vzz holds 1.67 electrons, and the two across it 1.92 each on average; Br2's p orbital along the axis of Vzz holds 1.65 electrons, and the two across it 1.88 each on average. These counts move charge from anions to cations, so they compare only between sites with like neighbours, and to about 0.03 electron. In our tests such counts followed large changes of a gradient, but not always those of about 10%.", "The remaining notes are on the crystal's structure and ground state.", "The electrons with a U may settle in several states, and this is the lowest that a search found in this cell.", "The gap in r²SCAN+U+rVV10 may be too narrow, but a U on Mo or W can also open a gap in a crystal that is really a metal."]}, "run_times": {"this_property": ["r²SCAN+U+rVV10 single point with electric field gradients (18 atoms, 72 k-points, spin-polarised): 65 s on 16 vCPUs (Intel Xeon).", "r²SCAN+U+rVV10 single point (18 atoms, 72 k-points, spin-polarised): 53 s on 16 vCPUs (Intel Xeon).", "Together these used 31 vCPU-minutes."]}}